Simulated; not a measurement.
{"formula": "MgZnS2", "space_group": "Pmc2_1", "property": "point defect", "of": {"defect": "Al on Mg's site"}, "method": {"name": "DD-RSH-CAM supercell at one k-point, with the atoms held where r²SCAN left them after a search in PBEsol, and corrected for its size", "program": "VASP 6.6.1, with our DFT code for the band gap and the permittivities, and pydefect 0.10.1 for the correction", "known_error": "Seventeen donors' levels were 0.19 eV from measured ones on average, but the six deeper than 0.1 eV were 0.4 off and the worst 1.7."}, "notes": ["Charges from +1 to −1 were calculated, in a supercell of 48 atoms whose images lie 10.1 Å apart. There, at one mean-value k-point, away from Γ, VASP relaxed ten defect structures with PBEsol, and then, with r²SCAN, the best at each charge that the defect held. A relaxation stops, often at its first step in the second functional, once it is predicted to gain under 4 meV more in the first or 8 meV in the second, and that gain is counted. One that runs out of steps may have up to 50 meV left. The size correction (after Kumagai and Oba) uses a static permittivity of 7.1 to 7.6 by axis.", "Only the nearest neighbours are listed, so longer bonds may be left out.", "The remaining notes are on the crystal's structure and ground state.", "The gap in r²SCAN is typically 20 to 30% too narrow, by our tests."], "caution": "Some of these results are doubtful; see the notes after them.", "structure": {"cell": {"a": 3.906, "b": 6.795, "c": 6.368}, "sites": [["Mg", "2a", 0, 0.1708, 0], ["Zn", "2b", 0.5, 0.336, 0.5], ["S", "2a", 0, 0.1737, 0.3853], ["S", "2b", 0.5, 0.3434, 0.8679]], "relaxed_in": "r²SCAN", "starting_structure": "a calculated one from the Alexandria database"}, "values": {"host_band_gap_eV": 4.8, "stable_charges": [1, -1], "further_charges_may_be_stable": true, "transition_levels": [{"charges": "+1/-1", "above_valence_band_eV": 4.62, "below_conduction_band_eV": 0.18}]}, "ground_state": {"method": "r²SCAN", "program": "our DFT code", "energy_above_hull_meV_per_atom": 26, "magnetic_order": "none"}, "notes_on_the_results": {"notes": ["VASP then ran DD-RSH-CAM on three of the defect's structures and on the perfect cell, with the atoms held. Those are the states that were stable in r²SCAN or might become so, and the hybrid hasn't tested any other charge. The valence-band top is the perfect cell's highest level, moved by r²SCAN's step from its k-point to the true top, and the gap of 4.8 eV is DD-RSH-CAM's by our DFT code. DD-RSH-CAM's share of exact exchange falls from 100% at short range to 22% at long range, which is the inverse of the crystal's electronic permittivity, and is half way between at 0.4 Å.", "As the Fermi level rises through the gap, the defect's charge goes from +1 to −1. (+1/−1) lies 4.62 eV above the valence-band top and 0.18 eV below the conduction-band bottom. It takes more than one electron at once (negative U), and there the charge 0 lies 0.12 eV higher by a hydrogen-like estimate.", "Counting from the valence-band top, the study from r²SCAN's energies, in HSE06's gap of 3.9 eV, has (+1/0) shallow, about 0.062 eV from the conduction-band bottom by a hydrogen-like model; (0/−1) at 3.84 eV. That puts (0/−1) 0.05 eV below HSE06's conduction-band bottom.", "At a charge of +1, it has 4 S at 2.29 Å, where Mg had 4 S at 2.44 Å. At a charge of −1, it has 3 S at 2.28 to 2.35 Å and 1 Zn at 2.46 Å, where Mg had 4 S at 2.44 Å (of which 1 S is now 2.81 Å away), and lies 0.6 Å off the site, and one Zn atom has moved 1.3 Å towards the defect's site.", "A charge of 0 came out stable in r²SCAN, and here its energy is only an estimate, so the level that skips it may be false."]}, "run_times": {"this_property": ["Our DFT code, r²SCAN DFPT permittivity and Born charges with their ground state (8 atoms, 54 k-points, further k-points of its own for the field's response): 43 s on 4 vCPUs (AMD EPYC).", "Our DFT code, RPA@r²SCAN dielectric matrix at one q-point with its ground state (8 atoms, 4 k-points, 705 empty bands, 150 eV screening cutoff): 14 s on 16 vCPUs (AMD EPYC).", "Our DFT code, DD-RSH-CAM single point (8 atoms, 45 k-points): 22 s on 16 vCPUs (AMD EPYC).", "Our DFT code, DD-RSH-CAM's screened stand-in single point with band energies (8 atoms, 45 k-points, bands at 1 k-point): 36 s on 16 vCPUs (AMD EPYC).", "Our DFT code, r²SCAN single point (8 atoms, 54 k-points): 7 s on 4 vCPUs (AMD EPYC).", "Our DFT code, HSE06 single point with band energies (8 atoms, 45 k-points, bands at 1 k-point): 25 s on 16 vCPUs (AMD EPYC).", "Our DFT code, r²SCAN single point with band energies (8 atoms, 128 k-points, bands at 4 k-points): 10 s on 4 vCPUs (AMD EPYC).", "Our DFT code, r²SCAN DFPT Γ-point phonons, permittivity and Born charges with their ground state (8 atoms, 54 k-points, further k-points of its own for the field's response): 44 s on 16 vCPUs (Intel Xeon).", "pydefect, finite-size charge corrections, 19 runs: 2 to 5 s each on 4 vCPUs (AMD EPYC), summing to 66 s.", "Its runs, timed or not, include those on the perfect crystal, and the semilocal search for the defect's structures."]}}